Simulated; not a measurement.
{"material": "amorphous Sb₃₁Ge₁₇Te₅₂", "family": "selector and phase-change alloys", "design": {"base": "Te", "second": "Ge", "second_percent": 17, "third": "Sb", "third_percent": 31, "fourth": null, "fourth_percent": 0}, "nominal_atomic_percent": {"Ge": 17.0, "Sb": 31.0, "Te": 52.0}, "method": "One cell of this glass, which learned potentials quenched from the melt and DFT then relaxed. One cell's values scatter about the glass's. The melts were cooled under a load, which was chosen to bring six trial glasses near their measured densities. So fast a quench leaves more disorder than a real glass has, and the composition may really crystallise or unmix. VASP then calculated the cells in r²SCAN+rVV10 at one k-point, without spin. A cell counts as relaxed if no force is over 0.15 eV/Å. A learned potential proposes how the ions follow a strain or a field, and directions in which it slides are pinned. That can leave one cell's modulus a fifth too high. The moduli are Voigt's averages, an upper bound. Neighbours are counted within 0.4 Å of the sum of their covalent radii but not across four-membered rings, and their means are over the atoms. The mean bond length averages each kind of bond's median. The formation energy is from the elements' crystals and molecules, whose runs had their own cutoff and k-meshes, with no correction. The electrons' responses are plain r²SCAN's. The spectrum is of independent electrons on a finer mesh, with the empty bands raised by HSE06's shift. Tauc's line is fitted where α is 100,000 to 400,000 per cm. The index is at 1550 nm, from that spectrum alone. The index leaves out the defects' absorption, below the Tauc gap or under 0.25 eV in r²SCAN. A nearly gapless cell's index can be a fifth from the others'.", "check_against_measurements": {"summary": "Against measurements on chalcogenide films and glasses, this method's mean error, and its root-mean-square error in a change, were: density 3% low and 4% (32 cases, and 1 with no value); Young's modulus 14% low and 20% (32 cases); index 7% high and 11% (18 cases); dielectric constant κ 4% high and 24% (8 cases, and 2 with no value); Tauc gap 22% low and 29% (27 cases). Over amorphous materials of all sorts, they were 1% high and 2% for 50 bond lengths, and 1% high and 13% for 53 coordination numbers. Between like materials the Tauc gap did no better than predicting no change. There were too few cases to judge dielectric constant κ. No formation energy or thermal conductivity was compared.", "properties": {"density": {"bar": "met", "least_change_taken_as_resolved": "10%"}, "Young's modulus": {"bar": "missed, with an error in a change of 20%, against a bar of 13% and 44% for predicting no change", "least_change_taken_as_resolved": "22%"}, "refractive index": {"bar": "missed, with an error in a change of 11%, against a bar of 3.5% and 22% for predicting no change", "least_change_taken_as_resolved": "13%"}, "mean bond length": {"bar": "missed, with an error in a change of 2.7% among films, against a bar of 2% and 22% for predicting no change", "least_change_taken_as_resolved": "4%"}, "mean coordination number": {"bar": "missed, with an error in a change of 13% (15% among films), against a bar of 10% and 69% for predicting no change", "least_change_taken_as_resolved": "17%"}}, "failed": {"Tauc gap, between like materials": "an error in a change of 29%, against a bar of 9% and 24% for predicting no change"}}, "atoms_in_the_cell": {"Ge": 17, "Sb": 32, "Te": 53}, "density_g_per_cm3": 5.734, "youngs_modulus_gpa": 23.322, "mean_coordination": 2.706, "mean_bond_length_angstrom": 2.836, "formation_energy_ev_per_atom": 0.035, "bulk_modulus_gpa": 18.224, "shear_modulus_gpa": 9.063, "failures": [], "structure_from_the_learned_potential": {"cubic_cell_side_angstrom": 14.943, "positions_angstrom": {"Ge": [[8.246, 6.79, 3.468], [13.781, 9.469, 7.509], [0.953, 0.328, 14.836], [7.013, 5.122, 14.231], [1.344, 9.505, 13.652], [11.537, 8.938, 10.359], [1.915, 5.107, 4.493], [4.345, 7.211, 3.668], [14.551, 6.985, 10.49], [0.387, 11.188, 10.363], [9.079, 7.189, 6.983], [8.684, 10.166, 2.133], [7.627, 4.564, 5.017], [5.284, 1.141, 11.472], [2.26, 10.953, 2.283], [3.7, 12.8, 5.266], [1.898, 9.595, 4.815]], "Sb": [[12.647, 5.268, 12.418], [7.596, 0.854, 13.441], [14.634, 13.729, 6.762], [8.49, 6.141, 9.408], [8.415, 7.511, 14.39], [13.785, 2.27, 3.993], [9.875, 13.542, 6.262], [12.346, 11.966, 7.109], [4.091, 5.71, 11.873], [9.337, 2.296, 11.578], [13.15, 12.468, 14.831], [6.295, 8.088, 9.449], [14.307, 3.093, 7.825], [6.453, 11.496, 13.567], [10.354, 12.889, 13.16], [4.562, 3.098, 1.476], [2.438, 14.761, 3.744], [5.353, 1.645, 5.819], [10.437, 6.21, 1.074], [11.855, 1.762, 0.411], [1.79, 3.063, 11.436], [9.781, 2.848, 7.198], [11.927, 0.603, 9.374], [7.986, 11.336, 6.348], [7.739, 12.253, 3.546], [9.514, 14.608, 0.369], [12.731, 7.273, 14.548], [2.599, 0.174, 8.475], [12.816, 10.847, 3.809], [3.768, 12.545, 13.02], [1.172, 4.754, 0.222], [10.217, 9.561, 6.625]], "Te": [[3.496, 9.614, 0.298], [1.956, 1.859, 6.195], [8.135, 1.777, 4.835], [5.152, 0.563, 3.231], [10.411, 8.595, 3.392], [10.356, 5.447, 5.497], [10.399, 7.193, 11.88], [11.166, 2.738, 2.983], [13.435, 9.876, 11.962], [5.481, 13.918, 6.872], [13.764, 5.539, 1.576], [7.603, 3.008, 0.775], [12.543, 0.772, 6.2], [4.112, 2.401, 9.332], [14.919, 12.808, 4.146], [2.941, 7.337, 5.998], [14.259, 8.584, 5.061], [6.798, 4.273, 11.748], [4.784, 10.964, 3.752], [10.416, 4.105, 13.908], [13.656, 14.716, 1.6], [4.837, 4.49, 4.003], [6.874, 7.733, 5.602], [9.502, 10.235, 9.363], [4.599, 13.6, 10.545], [12.343, 12.728, 9.78], [1.403, 6.948, 12.725], [9.053, 0.548, 9.017], [7.881, 13.19, 11.687], [1.89, 6.94, 2.478], [10.001, 10.4, 14.844], [14.506, 2.998, 13.417], [11.841, 3.819, 9.284], [12.365, 7.389, 8.393], [0.997, 5.068, 9.094], [2.71, 13.491, 1.171], [3.44, 1.563, 13.421], [1.592, 2.719, 2.212], [6.707, 13.319, 0.706], [4.584, 5.747, 0.114], [0.376, 0.875, 10.218], [14.013, 4.728, 5.413], [4.213, 6.253, 9.028], [0.999, 8.839, 8.944], [6.749, 8.412, 1.627], [10.504, 13.265, 3.486], [2.786, 10.338, 11.52], [7.242, 4.073, 7.811], [2.27, 11.359, 6.946], [5.709, 8.058, 12.227], [11.632, 0.61, 12.24], [0.07, 13.345, 12.964], [14.282, 10.263, 1.343]]}}, "structure_relaxed_by_dft": {"cubic_cell_side_angstrom": 15.102, "positions_angstrom": {"Ge": [[8.169, 6.845, 3.291], [14.207, 9.648, 7.787], [0.968, 0.245, 14.946], [7.066, 5.185, 14.428], [0.99, 9.664, 13.94], [11.702, 8.831, 10.358], [1.65, 5.614, 4.315], [4.327, 7.346, 3.699], [14.782, 7.125, 10.732], [0.365, 11.189, 10.372], [9.075, 7.236, 6.781], [8.797, 10.279, 1.922], [7.649, 4.44, 4.959], [5.564, 0.989, 11.458], [2.375, 11.23, 2.413], [3.772, 12.913, 5.366], [1.901, 9.76, 4.897]], "Sb": [[12.76, 5.388, 12.579], [7.804, 1.129, 13.747], [14.555, 14.072, 6.895], [8.601, 6.197, 9.219], [8.472, 7.583, 14.393], [13.937, 2.512, 4.129], [10.018, 13.619, 6.271], [12.384, 12.152, 7.319], [4.321, 5.85, 11.867], [9.546, 2.506, 11.787], [13.07, 12.773, 0.346], [6.348, 8.062, 9.213], [14.351, 3.128, 8.174], [6.568, 11.958, 13.925], [10.514, 13.189, 13.409], [4.516, 3.271, 1.665], [2.404, 14.886, 3.934], [5.336, 1.607, 5.996], [10.489, 6.422, 1.052], [12.26, 1.787, 0.507], [1.951, 2.783, 11.646], [9.848, 2.753, 7.244], [12.085, 0.421, 9.544], [8.118, 11.372, 6.21], [8.007, 12.35, 3.441], [9.739, 14.999, 0.458], [12.92, 7.311, 14.764], [2.739, 15.004, 8.635], [12.902, 10.865, 4.079], [3.792, 13.054, 13.17], [1.162, 4.762, 0.046], [10.36, 9.578, 6.642]], "Te": [[3.213, 9.516, 0.488], [2.074, 1.615, 6.292], [8.153, 1.716, 4.913], [5.055, 0.632, 3.358], [10.436, 8.576, 3.144], [10.233, 5.422, 5.261], [10.537, 7.148, 11.949], [11.385, 2.925, 2.959], [13.504, 9.936, 11.965], [5.598, 14.031, 6.93], [14.029, 5.529, 1.58], [7.879, 3.185, 0.85], [12.574, 0.788, 5.927], [4.185, 2.203, 9.381], [15.012, 12.801, 4.438], [2.854, 7.413, 5.99], [14.484, 8.709, 5.257], [6.755, 4.226, 11.988], [4.898, 11.234, 3.661], [10.624, 4.07, 14.019], [14.106, 15.052, 1.825], [4.298, 4.641, 4.239], [6.87, 7.866, 5.434], [9.563, 10.021, 9.343], [4.805, 13.551, 10.58], [12.118, 12.748, 10.035], [1.378, 7.135, 12.953], [9.247, 0.535, 9.027], [8.065, 13.4, 11.951], [1.863, 7.454, 2.115], [10.093, 10.561, 14.785], [14.762, 2.915, 13.515], [11.865, 3.821, 9.381], [12.689, 7.478, 8.355], [0.965, 4.943, 9.462], [2.778, 13.622, 1.138], [3.715, 1.241, 13.494], [1.704, 2.671, 2.006], [6.812, 13.852, 0.802], [4.675, 5.856, 0.166], [0.54, 0.651, 10.429], [14.209, 4.812, 5.775], [4.371, 6.057, 9.014], [1.297, 8.833, 9.225], [6.796, 8.633, 1.452], [10.756, 13.334, 3.463], [2.611, 10.623, 11.982], [7.308, 4.073, 7.794], [2.553, 11.328, 7.082], [5.794, 8.264, 12.012], [11.771, 0.741, 12.333], [14.802, 13.406, 13.345], [14.245, 10.466, 1.568]]}}, "run_times": ["melt and quench on a learned NEP in LAMMPS, and an anneal on PET-MAD-S 1.6, 6 runs (98 to 102 atoms): 1,087 to 1,625 s each on 4 vCPUs (AMD EPYC).", "r²SCAN+rVV10 relaxation in VASP, 5 runs (98 to 102 atoms): 981 to 1,719 s each on 16 vCPUs (AMD EPYC, Intel Xeon).", "r²SCAN response to a field in VASP, with no result, 2 runs: 157 to 15,580 s each on 16 vCPUs (AMD EPYC).", "r²SCAN+rVV10 elastic constants in VASP, 5 runs (98 to 102 atoms): 991 to 1,550 s each on 16 vCPUs (AMD EPYC).", "HSE06 levels in VASP, 3 runs (98 to 102 atoms): 234 to 263 s each on 16 vCPUs (AMD EPYC, Intel Xeon).", "r²SCAN optical spectrum in VASP, 3 runs (98 to 102 atoms): 743 to 1,152 s each on 16 vCPUs (AMD EPYC).", "r²SCAN response to a field in VASP (102 atoms): 10,440 s on 16 vCPUs (AMD EPYC).", "r²SCAN+rVV10 force constants in VASP (102 atoms): 708 s on 16 vCPUs (AMD EPYC)."]}